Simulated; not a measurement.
{"step": "CH3C(O)2CHC(CH2)O* + O* → CH3C(O)2CHC(CH)O* + OH*", "face": "Ir(100)", "about": "Part of a network of reactions for the thermal atomic layer deposition of Ir on itself. The slab was cut from the crystal at rev-vdW-DF2's lattice (a = 3.859 Å), and is 7.7 Å thick, with its lowest 60% of atoms held. In rev-vdW-DF2 its surface energy is 22% above that of the lowest face that was tried, (111). In rev-vdW-DF2's tests of this slab with Cl, CO and an adatom, a finer k-mesh than the energies' moved an energy of adsorption by up to 0.009 eV (0.5%), a wider cell (where the site was the same) by 0.02 eV (0.9%), and more held layers by 0.06 eV (3.3%), where the percentages are of those energies' mean size. This face is as it was cut. A real clean Ir(100) takes on a denser, nearly hexagonal top layer, which many adsorbates undo, and which wasn't calculated.", "method": "Plane-wave PAW DFT in our DFT code. rev-vdW-DF2 made the structures and vibrations, from starts that learned potentials proposed, and r²SCAN+rVV10, optB88-vdW and RPBE are single points on those structures. optB88-vdW is close kin to rev-vdW-DF2, so their agreement shows little, and RPBE has no dispersion, so it binds large fragments too weakly. A star marks what is adsorbed. Each fragment is alone in its cell on a clean face, where a film that grows is crowded and rough. Energies are electronic, with no zero-point energy unless they say so. The slab is Ir80, with its lowest 48 atoms held, in a cell of 1.19 nm² by 25 Å, with a dipole correction. Its k-mesh is 2×2 shifted for structures and 3×3 shifted for energies, which are extrapolated from a Gaussian smearing of 0.2 eV. Each energy had a search for lower electronic states. rev-vdW-DF2's also tested for a magnet, and the other methods have spin only where it found one. Wavenumbers are with the slab held still, so by the reduced mass the stretch of a bond to one of its atoms is too low, by up to about half where that atom is much the lighter. Reactants and products are each at their lowest found, and apart, from runs that aren't among those timed here. Atoms count as bonded within 1.22 times the sum of their covalent radii plus 0.1 Å, and hollows of different stacking aren't told apart.", "search": "The learned potential PET-MAD began 18 scans and 40 guesses with the bonds half made, and refined the lowest, which it also tried at 24 other places. Another learned potential climbed from 32 copies of the lowest tops. DFT tried 2 of the lowest paths, and a lower one may exist. Moves between sites and conformers are taken to be faster than the step. One calculator jumped between all these structures, which is the likely cause of any warning on its trajectory's energy.", "known_errors": ["Against 15 barriers of small molecules on Ru, Rh, Ir and NiAl, derived from measurements (three are those of functionals that match molecular beams, one of them RPBE), the mean absolute error was 0.41 eV (46% of the mean size) in rev-vdW-DF2, 0.50 (55%) in r²SCAN+rVV10, 0.35 (39%) in optB88-vdW and 0.16 (18%) in RPBE. On average rev-vdW-DF2 put the 7 from the gas 0.56 eV (77%) too low, the 5 splittings on the surface 0.29 eV (31%) too low and the 3 recombinations 0.28 eV (22%) too high. In rev-vdW-DF2, 29 differences between them of over 0.2 eV (0.87 on average) were 58% off, and 86% had the right sign. So rev-vdW-DF2 missed our pass mark (0.2 eV and 25%, with differences under 50% off and 85% right in sign). RPBE met it. Trends between faces are barely tested. No measured case had a halogen, a precursor or a large ligand, or was on Mo or a silicide.", "A random 162 steps were searched again on PET-MAD alone, about three times as hard and from another seed. In rev-vdW-DF2 its top was over 0.1 eV lower (about 14% of a typical barrier) in 24, and that much higher in 11. Only 10 of the lower ones were converged saddles that lead to the products, and those were at most 0.5 eV lower.", "As a test of the program alone, VASP made r²SCAN+rVV10 single points on the same structures for 1099 steps of smaller fragments without spin. Its barriers differed from our DFT code's by a mean 0.004 eV (0.6% of their mean size), and by at most 0.03."], "outcome": "The top is a saddle that was converged on DFT's forces, with a negative curvature along its mode. DFT relaxations from its two sides gave the structures before and after it. Those could stop at 0.05 eV/Å, so either may be a shelf and no true minimum.", "top_above_the_reactants_eV": {"rev-vdW-DF2": 1.23, "r²SCAN+rVV10": 1.31, "optB88-vdW": 1.29, "RPBE": 1.31, "range": "0.08 eV, 6% of their mean size (0.08 eV without RPBE)"}, "reaction_energy_eV": {"rev-vdW-DF2": -0.04, "r²SCAN+rVV10": -0.05, "optB88-vdW": 0.03, "RPBE": -0.09, "range": "0.12 eV, of values near zero (0.08 eV without RPBE)", "signs": "too near zero to tell"}, "rates": {"about": "By transition-state theory, at kT/h over the highest in free energy of the top and the two sides, with no tunnelling, diffusion or count of equivalent paths. Where two fragments meet, a constant is per site, and is to be multiplied by both coverages. The adsorbate's atoms vibrate harmonically on a rigid slab, with imaginary modes and those under 50 cm⁻¹ raised to that, which understates the entropy of what is loosely bound.", "°C": [200, 300, 400], "forward": {"rev-vdW-DF2_zero_point_change_to_the_top_eV": -0.17, "rev-vdW-DF2_prefactor_over_the_top_at_300_°C_per_s": "4.8e+12", "log10_rate_constant_per_s": {"rev-vdW-DF2": [1.4, 3.4, 4.8], "r²SCAN+rVV10": [0.5, 2.6, 4.2], "optB88-vdW": [0.7, 2.8, 4.3], "RPBE": [0.5, 2.6, 4.2], "range": [0.9, 0.8, 0.6], "range_without_RPBE": [0.9, 0.8, 0.6]}}, "backward": {"rev-vdW-DF2_zero_point_change_to_the_top_eV": -0.15, "rev-vdW-DF2_prefactor_over_the_top_at_300_°C_per_s": "4.2e+12", "log10_rate_constant_per_s": {"rev-vdW-DF2": [0.7, 2.8, 4.3], "r²SCAN+rVV10": [-0.3, 2.0, 3.6], "optB88-vdW": [0.7, 2.8, 4.3], "RPBE": [-0.8, 1.6, 3.2], "range": [1.5, 1.2, 1.1], "range_without_RPBE": [1.0, 0.8, 0.7]}}}, "in_rev-vdW-DF2": {"apart": {"CH3C(O)2CHC(CH2)O*": "C to 1 Ir (×2); O to 2 Ir (×2); O to 1 Ir", "O*": "O to 2 Ir", "CH3C(O)2CHC(CH)O*": "C to 2 Ir; C to 1 Ir (×2); O to 1 Ir (×2); O to 2 Ir", "OH*": "O to 2 Ir"}, "along_the_path": {"before": {"eV_against_the_top_on_the_structures_mesh": -1.22, "parting_C1–H3_Å": 1.1, "forming_H3–O15_Å": 2.46, "bonded": "C to 1 Ir (×2); O to 2 Ir (×3); O to 1 Ir"}, "top": {"eV_against_the_top_on_the_structures_mesh": 0.0, "parting_C1–H3_Å": 1.52, "forming_H3–O15_Å": 1.19, "bonded": "C to 1 Ir (×2); O to 2 Ir (×3); O to 1 Ir"}, "after": {"eV_against_the_top_on_the_structures_mesh": -0.4, "parting_C1–H3_Å": 2.48, "forming_H3–O15_Å": 0.98, "bonded": "C to 1 Ir (×3); O to 2 Ir (×3); O to 1 Ir"}}, "at_the_top": {"bonds_to_the_slab_Å": {"C1–Ir(s)": [2.05], "O5–Ir(s)": [2.15, 2.17], "C6–Ir(s)": [2.11], "O13–Ir(s)": [2.08, 2.11], "O14–Ir(s)": [2.0], "O15–Ir(s)": [2.02, 2.08]}, "own_bonds_Å": {"C1–C4": 1.44, "C4–O5": 1.35, "C4–C6": 1.48, "C6–C8": 1.57, "C8–C9": 1.52, "C8–O13": 1.48, "C8–O14": 1.38, "H3–O15": 1.19}, "bader_charge_e": -1.95, "bader_charges_e": {"C1": -0.3, "C4": 0.54, "O5": -1.0, "C6": -0.12, "C8": 0.92, "C9": 0.04, "O13": -0.88, "O14": -0.94, "O15": -0.87}, "work_function_eV": {"clean": 5.81, "with_it": 5.21}, "d_band_centre_of_the_bonded_atoms_when_clean_eV": -2.02, "largest_move_of_a_slab_atom_Å": 0.11, "wavenumbers_cm-1": "1414i 149 165 197 216 229 247 292 319 333 348 364 407 456 475 501 509 541 577 588 637 648 679 737 811 873 894 916 1006 1031 1085 1111 1141 1178 1225 1288 1298 1345 1422 1430 2961 2999 3002 3041 3044", "structure_Å": "C1 0.00 0.00 2.04; H2 -0.87 0.08 2.70; H3 0.68 1.36 1.90; C4 0.67 -1.27 1.97; O5 1.98 -1.25 1.65; C6 0.04 -2.61 2.06; H7 -0.91 -2.59 2.61; C8 0.78 -3.95 2.37; C9 1.17 -4.07 3.84; H10 1.69 -5.02 4.00; H11 0.26 -4.04 4.46; H12 1.83 -3.24 4.12; O13 2.06 -4.05 1.62; O14 -0.04 -5.01 2.03; O15 0.89 2.48 1.55; Ir(s) -0.46 0.05 0.04; Ir(s) 2.38 -2.69 0.08; Ir(s) 2.39 0.09 0.01; Ir(s) -0.46 -2.65 0.00; Ir(s) 2.34 -5.45 0.07; Ir(s) -0.45 -5.36 0.10; Ir(s) -0.48 2.78 0.09; Ir(s) 2.34 2.76 0.10"}}, "run_times": ["a search for a fragment's poses with the learned potential PET-MAD (94 atoms): 717 s on 16 vCPUs (Intel Xeon).", "a search for a step's saddles with the learned potential PET-MAD (95 atoms): 1,335 s on 16 vCPUs (Intel Xeon).", "rev-vdW-DF2 search for a saddle and its ends in our DFT code, with the learned potential PET-MAD choosing the steps (95 atoms): 1,300 s on 16 vCPUs (Intel Xeon).", "rev-vdW-DF2 relaxation of a slab in our DFT code (80 atoms): 58 s on 16 vCPUs (Intel Xeon).", "rev-vdW-DF2 single point on a slab in our DFT code, with a search for lower electronic states, 3 runs (80 to 95 atoms): 29 to 641 s each on 16 vCPUs (AMD EPYC).", "r²SCAN+rVV10 single point on a slab in our DFT code, with a search for lower electronic states, 2 runs (80 to 95 atoms): 193 to 316 s each on 16 vCPUs (AMD EPYC).", "optB88-vdW single point on a slab in our DFT code, with a search for lower electronic states, 2 runs (80 to 95 atoms): 49 to 96 s each on 16 vCPUs (AMD EPYC).", "RPBE single point on a slab in our DFT code, with a search for lower electronic states, 2 runs (80 to 95 atoms): 56 to 87 s each on 16 vCPUs (AMD EPYC, Intel Xeon).", "searches for saddles and their ends with a learned potential, and not DFT (95 atoms): 5 s on one shared H100.", "rev-vdW-DF2 force constants of an adsorbate by finite differences in our DFT code, 3 runs (95 atoms): 1,270 to 2,272 s each on 16 vCPUs (Intel Xeon)."]}